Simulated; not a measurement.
{"formula": "ScZr3P4", "space_group": "P2/c", "property": "electric field gradients and quadrupole couplings", "method": {"name": "r²SCAN", "program": "dft", "known_error": "In our tests on 74 crystals, 83 quadrupole couplings of various elements lay typically 10% from the measured ones, and within 25% four times in five, though small ones can be far off."}, "notes": ["The gradients are for atoms at rest. Vzz is the tensor's principal value of largest size. A coupling is the size of eQVzz/h, for the isotope's tabulated quadrupole moment Q (Stone, IAEA, INDC(NDS)-0833, 2021). A site's number counts its element's sites in the structure's order."], "caution": "Some of these results are doubtful; see the notes after them.", "structure": {"cell": {"a": 6.486, "b": 7.485, "c": 6.474, "beta": 109.34}, "sites": [["Sc", "2e", 0, 0.1247, 0.25], ["Zr", "2e", 0, 0.6229, 0.25], ["Zr", "2f", 0.5, 0.3767, 0.25], ["Zr", "2f", 0.5, 0.8727, 0.25], ["P", "4g", 0.2485, 0.1242, 0.0008], ["P", "4g", 0.2494, 0.3734, 0.4984]], "relaxed_in": "r²SCAN", "starting_structure": "a calculated one from the Alexandria database"}, "values": {"sites": {"Sc": {"Vzz_1e21_V_per_m2": -0.24, "asymmetry": 0.2, "Vzz_axis": "at 22° to its shortest bond (to P)", "isotope": "45Sc", "quadrupole_coupling_size_MHz": 1.28, "highest_NQR_line_MHz": 0.272}, "Zr1": {"Vzz_1e21_V_per_m2": 0.64, "asymmetry": 0.46, "isotope": "91Zr", "quadrupole_coupling_size_MHz": 2.73, "highest_NQR_line_MHz": 0.789}, "Zr2": {"Vzz_1e21_V_per_m2": 0.45, "asymmetry": 0.73, "isotope": "91Zr", "quadrupole_coupling_size_MHz": 1.93, "highest_NQR_line_MHz": 0.535}, "Zr3": {"Vzz_1e21_V_per_m2": -0.77, "asymmetry": 0.91, "isotope": "91Zr", "quadrupole_coupling_size_MHz": 3.3, "highest_NQR_line_MHz": 0.885}, "P1": {"Vzz_1e21_V_per_m2": -0.28, "asymmetry": 0.61}, "P2": {"Vzz_1e21_V_per_m2": 0.12, "asymmetry": 0.98}}}, "ground_state": {"method": "r²SCAN", "program": "dft", "energy_above_hull_meV_per_atom": 22, "magnetic_order": "none"}, "notes_on_the_results": {"notes": ["At Zr1, Zr2, Zr3, P1 and P2, a coarser mesh of k-points may change the gradient by up to a quarter, or by 0.04 × 10²¹ V/m² where it is small.", "Where the asymmetry is near 1, Vzz's sign and axis say little."]}, "run_times": {"this_property": ["r²SCAN single point with electric field gradients, 2 runs (16 atoms): 13 s (300 k-points) and 25 s (672 k-points) on 16 vCPUs (AMD EPYC)."]}}